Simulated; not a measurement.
{"formula": "Mg2Co3O8", "space_group": "P6_3mc", "property": "lattice thermal conductivity", "of": {"temperature_K": 300}, "method": {"name": "the phonons' Boltzmann equation with three-phonon, four-phonon and isotope scattering but none by spins, and wave-like tunnelling between branches, on forces from r²SCAN+U", "program": "The DFT code, phono3py 4.13 and FourPhonon 1.3, with our own scripts for the force constants", "known_error": "In our test of r²SCAN near 300 K on 44 crystals that are bonded in three dimensions, it lay typically 13% above single crystals' measured values and 50% above polycrystals', and one in ten was off by a factor of 2. None of those was a metal or a magnet, or held hydrogen."}, "notes": ["The conductivity is a mean over directions, for the perfect lattice as it is at 0 K, whether or not that survives to this temperature.", "The force constants were fitted to the forces in 54 randomly displaced supercells, with Born charges found by perturbation theory with PBEsol+U, on the crystal as relaxed in that, with a U of 3.32 eV on Co.", "The forces are those of the ferromagnetic state that was calculated, at 0 K. Heat that the spins carry is left out, and so is their scattering of phonons. That scattering would lower the lattice's part, above all where the spins are disordered. In our test at 300 K, MnF₂, MnO and MnTe, and NiO and Fe₂O₃ with a U, came out at 0.7 to 1.4 times their measured conductivities, but Cr₂O₃ at 3.4 times.", "The strongest bonds set the cubic forces' share, which says little of a loosely held atom.", "The carriers' medians are weighted by the heat that each mode carries, and that of the free path needn't be the product of the other two. These medians follow whichever modes still carry the heat, so more scattering can raise them.", "The carriers' speed along a direction is only its part that way, and the figures that name no direction are of the mean.", "Branches are counted from the lowest at each wavevector.", "The phonons' mesh has 245 wavevectors, and a listed mode's share of the heat is that of all its equivalent wavevectors together. The modes nearest Γ also stand for the longer waves that the mesh misses, so their shares, and those of the lowest frequencies, depend on the mesh.", "Tunnelling between branches is in the conductivity, and is left out of the shares of the heat and of the medians.", "The crystal is taken as perfectly ordered, and any mixing of its elements on one kind of site, as in a solid solution, would usually lower the conductivity, and greatly if their masses differ widely.", "An element's sites are numbered in the order in which the structure lists them.", "The heat capacity and the diffusivity too are the vibrations' alone.", "Wavevectors q are in the reciprocal axes of the conventional cell.", "The remaining notes are on the crystal's structure and ground state.", "In our tests on oxides, the gap in r²SCAN with a U missed measured ones by 0.5 eV on average, and was about as often too wide as too narrow.", "r²SCAN+U can choose the wrong magnetic order, or give one to a crystal that really has none."], "caution": "The crystal's structure or ground state is in some doubt; see the notes after the results.", "values": {"conductivity_W_per_m_K": 24, "conductivity_by_axis_W_per_m_K": {"a": 29, "b": 29, "c": 12}, "isotopically_pure_conductivity_W_per_m_K": 24, "conductivity_in_100_nm_grains_W_per_m_K": 12, "conductivity_by_axis_within_one_100_nm_grain_W_per_m_K": {"a": 15, "b": 15, "c": 6.0}, "frequency_below_which_heat_is_carried_in_100_nm_grains_cm-1": {"50%": 118, "90%": 226}, "percent_of_heat_by_the_lowest_three_branches_in_100_nm_grains": 51, "lattice_thermal_diffusivity_mm2_per_s": 8.2, "isochoric_heat_capacity_MJ_per_m3_K": 2.89, "heat_carriers": {"median_free_path_nm": 76, "median_speed_km_per_s": 4.2, "median_lifetime_ps": 15, "percent_of_heat_capacity_that_carries_half_the_heat": 1.0}, "heat_carriers_along_the_best_direction": {"median_speed_km_per_s": 3.7, "median_lifetime_ps": 15, "percent_of_heat_capacity_that_carries_half_the_heat": 0.67}, "heat_carriers_along_the_worst_direction": {"median_speed_km_per_s": 2.7, "median_lifetime_ps": 21, "percent_of_heat_capacity_that_carries_half_the_heat": 0.38}, "frequency_below_which_heat_is_carried_cm-1": {"50%": 90, "90%": 207}, "percent_of_heat_by_frequency_cm-1": {"0 to 50": 17, "50 to 75": 10, "75 to 100": 28, "100 to 125": 13, "125 to 150": 10, "150 to 175": 9, "175 to 200": 2, "200 to 225": 5, "225 to 250": 2, "over 250": 4}, "percent_of_heat_by_branch": {"1": 18, "2": 26, "3": 23, "4": 6, "5": 11, "6": 4, "7 to 78": 12}, "modes_that_carry_the_most_heat": [{"branch": 3, "at": "q = (1/7, 0, 0)", "equivalent_wavevectors": 6, "frequency_cm-1": 81, "speed_km_per_s": 8.1, "lifetime_ps": 45, "percent_of_heat": 9.8}, {"branch": 2, "at": "q = (1/7, 0, 0)", "equivalent_wavevectors": 6, "frequency_cm-1": 44, "speed_km_per_s": 4.4, "lifetime_ps": 110, "percent_of_heat": 6.8}, {"branch": 3, "at": "q = (1/7, 0, 1/5)", "equivalent_wavevectors": 12, "frequency_cm-1": 90, "speed_km_per_s": 7.5, "lifetime_ps": 22, "percent_of_heat": 6.5}, {"branch": 1, "at": "q = (1/7, 0, 1/5)", "equivalent_wavevectors": 12, "frequency_cm-1": 47, "speed_km_per_s": 3.8, "lifetime_ps": 52, "percent_of_heat": 4.1}, {"branch": 2, "at": "q = (1/7, 0, 1/5)", "equivalent_wavevectors": 12, "frequency_cm-1": 50, "speed_km_per_s": 4.2, "lifetime_ps": 42, "percent_of_heat": 4.0}, {"branch": 3, "at": "q = (0, 0, 1/5)", "equivalent_wavevectors": 2, "frequency_cm-1": 47, "speed_km_per_s": 6.3, "lifetime_ps": 75, "percent_of_heat": 2.5}, {"branch": 5, "at": "q = (1/7, 1/7, 1/5)", "equivalent_wavevectors": 12, "frequency_cm-1": 139, "speed_km_per_s": 6.6, "lifetime_ps": 13, "percent_of_heat": 2.3}, {"branch": 2, "at": "q = (1/7, 1/7, 1/5)", "equivalent_wavevectors": 12, "frequency_cm-1": 82, "speed_km_per_s": 4.6, "lifetime_ps": 24, "percent_of_heat": 2.3}], "heat_capacity_weighted_anharmonic_linewidth_percent_of_frequency": 0.66, "cubic_forces_at_classical_thermal_displacements_percent_of_harmonic": 13, "four_phonon_percent_of_heat_carrying_phonons_scattering": 2, "tunnelling_percent_of_conductivity": 2}, "structure": {"cell": {"a": 5.648, "c": 9.236}, "sites": [["Mg", "2b", "1/3", "2/3", 0], ["Mg", "2b", "1/3", "2/3", 0.4033], ["Co", "6c", 0.1641, 0.8359, 0.6802], ["O", "2a", 0, 0, 0.0733], ["O", "2b", "1/3", "2/3", 0.788], ["O", "6c", 0.1575, 0.8425, 0.2788], ["O", "6c", 0.4813, 0.5187, 0.5655]], "relaxed_in": "r²SCAN+U (U = 2.3 eV on Co)", "starting_structure": "a calculated one from the Alexandria database"}, "ground_state": {"method": "r²SCAN+U", "program": "dft", "energy_above_hull_meV_per_atom": 79, "magnetic_order": "ferromagnetic", "kind_of_order_is_decided_in_this_method": false}, "notes_on_the_results": {"notes": ["The conductivity would be 2% higher without four-phonon scattering, and unchanged in the relaxation-time approximation.", "Our own correction for the longest sound waves, which phono3py's mesh samples poorly, gives 16% of the conductivity.", "The grains' walls are taken to scatter every phonon. The conductivity in grains includes 0.44 W/(m K) of tunnelling, which was calculated again with the walls' scattering added to the modes' widths. The values by axis within one grain include tunnelling.", "By the fitted force constants, the lowest optical mode at Γ is 91 cm⁻¹, moving the atoms mostly perpendicular to c, with 60% of its kinetic energy on Co and 35% on O (14% on O3 and 11% on O4); and the lowest mode of the waves that double the cell, at A, is 59 cm⁻¹, moving the atoms mostly perpendicular to c, with 53% of its kinetic energy on Co, 36% on O (14% on O3 and 13% on O4) and 11% on Mg. A mode can be low because its atoms are heavy, so these shares needn't show which atom is held most loosely.", "A separate calculation of its harmonic spectrum, by frozen waves, found no imaginary mode at its own wavevectors.", "The remaining notes are on the crystal's structure and ground state.", "The magnetic order is undecided, since the lowest states are too close to rank with confidence.", "The gap depends on the order: in r²SCAN+U and on the same k-points, another state, with opposed spins and no net moment, has a gap that is 0.23 eV wider."]}, "run_times": {"this_property": ["Drawing of randomly displaced supercells: 2 s on 4 vCPUs (AMD EPYC).", "r²SCAN+U single point, 58 runs (spin-polarised): from 34 s (78 atoms, 2×2×2 k-mesh) to 2.6 min (130 atoms, 12 k-points) on 16 vCPUs, summing to 72 min.", "PBEsol+U single point, 4 runs (26 atoms, spin-polarised): from 19 s (48 k-points) to 53 s (192 k-points) on 4 vCPUs (AMD EPYC), summing to 2.4 min.", "PBEsol+U search for the lowest filling of the orbitals (26 atoms, 18 k-points, spin-polarised, light settings): 82 s on 4 vCPUs (AMD EPYC).", "PBEsol+U relaxation (26 atoms, 100 k-points, spin-polarised, 5 steps): 21 s on 16 vCPUs (AMD EPYC).", "PBEsol+U single point with band energies, 2 runs (26 atoms, 196 k-points, spin-polarised): 27 s (bands at 30 k-points) and 34 s (bands at 66 k-points) on 16 vCPUs (AMD EPYC).", "PBEsol+U single point with band energies (26 atoms, 196 k-points, bands at 6 k-points, spin-polarised): 55 s on 4 vCPUs (AMD EPYC).", "PBEsol+U DFPT permittivity and Born charges with their ground state (26 atoms, 144 k-points, further k-points of its own for the field's response, spin-polarised): 72 s on 16 vCPUs (AMD EPYC).", "phono3py and FourPhonon, phonon Boltzmann transport with three-phonon scattering and randomly sampled four-phonon processes, after a fit of force constants to given forces (26 atoms, 245 three-phonon q-points): 5.2 min on 16 vCPUs (AMD EPYC).", "Together these used 21 vCPU-hours."]}}